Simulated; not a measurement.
{"formula": "Cs4Sb2O5", "space_group": "Cm", "property": "band gap under pressure", "method": {"name": "r²SCAN+rVV10, from cells of slightly less and more volume with the shape and atoms relaxed, at 0 K", "program": "dft", "known_error": "In our tests of r²SCAN on nine mostly stiff crystals without moments, the gap's dE/d ln V was on average 1.0 eV from the measured one and its dE/dP 7 meV per GPa, though a soft crystal's error per GPa can be many times that."}, "notes": ["The slopes leave out spin–orbit coupling, which can change them.", "The remaining notes are on the crystal's structure and ground state.", "A real form can lie above another if it is made at high pressure or temperature. DFT can also misrank two forms, as r²SCAN puts rutile above anatase, and hcp Co above bcc.", "The gap in r²SCAN+rVV10 is typically 20 to 30% too narrow, by our tests."], "caution": "Some of these results are doubtful; see the notes after them.", "structure": {"cell": {"a": 10.508, "b": 6.895, "c": 8.115, "beta": 99.52}, "sites": [["Cs", "2a", 0, 0, 0], ["Cs", "2a", 0.0089, 0, 0.5127], ["Cs", "2a", 0.3316, 0, 0.3497], ["Cs", "2a", 0.6623, 0, 0.6506], ["Sb", "2a", 0.3585, 0, 0.8399], ["Sb", "2a", 0.6562, 0, 0.1825], ["O", "2a", 0.5419, 0, 0.9602], ["O", "4b", 0.0861, 0.2854, 0.287], ["O", "4b", 0.378, 0.2131, 0.6957]], "relaxed_in": "r²SCAN+rVV10", "starting_structure": "a calculated one from the Materials Project"}, "values": {"gap_slope_with_pressure_meV_per_GPa": -6.7, "gap_slope_with_log_volume_eV": 0.17, "least_direct_gap_slope_with_log_volume_eV": 0.17, "hydrostatic_bulk_modulus_GPa": 24.5}, "ground_state": {"method": "r²SCAN+rVV10", "program": "dft", "energy_above_hull_meV_per_atom": 11, "band_gap_eV": 3.07, "band_gap_with_spin_orbit_eV": 3.07, "magnetic_order": "none"}, "notes_on_the_results": {"notes": ["With 2% less and more volume (steps of 0.02 in ln V), and the shape and atoms relaxed, the pressure changes by +0.52 and −0.46 GPa, which is a bulk modulus of 24.5 GPa. Each 1% of volume changes a by 0.50%, b by 0.25% and c by 0.25%, and the angles too.", "The r²SCAN+rVV10 gap changes by −4 meV when squeezed and by +3 meV when stretched, so dE/d ln V is 0.17 eV and dE/dP is −6.7 meV per GPa.", "The gap stays direct, so the least direct gap has nearly the same slope.", "Its elastic constants didn't settle whether the structure is mechanically stable, and these results are for it with its symmetry kept.", "A slope of under 1 eV in the volume is within the method's error, so even its sign is unsure.", "The remaining notes are on the crystal's structure and ground state.", "The crystal lies 11 meV per atom above another structure of this formula, one built by analogy with a form of Rb₄Sb₂O₅, in space group Pnma."]}, "run_times": {"this_property": ["r²SCAN+rVV10 relaxation in a fixed cell, 7 runs (11 atoms, 144 k-points): from 14 s (1 step) to 44 s (6 steps) on 16 vCPUs (AMD EPYC), summing to 3.1 min.", "r²SCAN+rVV10 single point with band energies, 3 runs (11 atoms, 36 k-points, bands at 50 k-points): 10 to 13 s each on 16 vCPUs (AMD EPYC), summing to 33 s.", "Together these used 58 vCPU-minutes."]}}